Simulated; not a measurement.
{"formula": "CsLiYBr5", "space_group": "C2/c", "property": "refractive index and optical absorption", "method": {"name": "r²SCAN+rVV10 by independent particles, moved to HSE06's gap, without excitons, local fields, phonons or spin–orbit coupling", "program": "dft", "known_error": "In our tests on 54 crystals with direct gaps over 1.2 eV, it missed the refractive index measured below the gap by 3% on average, while Abbe numbers were about a quarter too high, and absorption near the edge was often only half the measured."}, "notes": ["The onsets rest on HSE06's gap, which is too narrow in such halides, and leave out excitons, which lower a real edge and so take back part of that error. In our tests on five, that gap lay from 1.5 eV under the measured edge of absorption to 0.3 above it.", "Coordinates of k are in the reciprocal axes of the conventional cell.", "The remaining notes are on the crystal's structure and ground state.", "The gap of a halide in r²SCAN+rVV10 is typically 25 to 35% too narrow, by our tests."], "caution": "Some of these results are doubtful; see the notes after them.", "values": {"refractive_index_at_long_wavelengths": 1.74, "electronic_permittivity": 3.03, "refractive_index_at_589_nm": 1.77, "refractive_index_at_589_nm_by_polarisation": {"at 13° from c": 1.76, "at 33° from a": 1.78, "along b": 1.78}, "birefringence_at_long_wavelengths": 0.022, "birefringence_at_589_nm": 0.024, "abbe_number": 31, "onset_of_direct_absorption_at_1_per_μm_eV": 5.41, "onset_above_band_gap_eV": 0.19, "onset_of_direct_absorption_at_10_per_μm_eV": 5.61, "direct_absorption_at_589_nm_per_μm": 0, "efficiency_of_an_ideal_solar_cell_0.5_μm_thick_by_direct_absorption_percent": 0.0}, "structure": {"cell": {"a": 9.21, "b": 12.642, "c": 10.384, "beta": 109.91}, "sites": [["Cs", "4e", 0, 0.3538, 0.25], ["Li", "4e", 0, 0.6889, 0.25], ["Y", "4a", 0, 0, 0], ["Br", "4e", 0, 0.0766, 0.25], ["Br", "8f", 0.105, 0.2007, 0.6005], ["Br", "8f", 0.198, 0.4245, 0.9412]], "relaxed_in": "r²SCAN+rVV10", "starting_structure": "a calculated one from the Alexandria database"}, "ground_state": {"method": "r²SCAN+rVV10", "program": "dft", "energy_above_hull_meV_per_atom": 52, "magnetic_order": "none"}, "notes_on_the_results": {"notes": ["Every transition is moved up by 0.77 eV, which makes the least direct gap 5.22 eV, as in HSE06. That is also its band gap.", "The transition across r²SCAN+rVV10's least direct gap, at a point near k = (0, 0.13, 0), is weak: its Kane energy 2|p|²/m is 0.05 eV, as a mean over polarisations. The first transition at that point whose mean Kane energy is 1 eV or more lies 0.40 eV higher.", "The polarisations' onsets lie close together: their spread, from where one reaches 1 per μm to where all do, is 0.07 eV.", "Up to 12 eV, the mean ε₂, smoothed by 0.1 eV, has peaks of 4.3 at 6.0 eV and 4.3 at 8.5 eV.", "Spin–orbit coupling, which is left out, narrows the least direct gap by 0.16 eV, and may move the onsets by as much."]}, "run_times": {"this_property": ["HSE06 single point with band energies (16 atoms, 12 k-points, bands at 5 k-points): 42 s on 16 vCPUs (Intel Xeon).", "r²SCAN+rVV10 single point with independent-particle optics (16 atoms, 30 k-points, 165 bands, k·p interpolation between the k-points): 1.7 min on 4 vCPUs (Intel Xeon).", "r²SCAN+rVV10 single point with independent-particle optics (16 atoms, 30 k-points, 1 k-point for the optics, 55 empty bands): 50 s on 4 vCPUs (Intel Xeon).", "Together these used 21 vCPU-minutes."]}}